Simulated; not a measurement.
{"formula": "Sc5GeS4", "space_group": "I4/m", "property": "phonon-limited electrical resistivity", "method": {"name": "Harmonic phonons and their coupling to the electrons by linear response in r²SCAN, without spin–orbit coupling, and then the Boltzmann equation, whose result our own script scales to the converged plasma energy", "program": "dft", "known_error": "In our tests it gave 0.35 to 1.6 times the measured resistivities of 37 compounds, and typically 0.85 times."}, "notes": ["The mesh of phonons stands for a supercell 16 Å wide. The electrons' smearing of 0.4 eV, with which the phonons were calculated, can hide a weak charge-density wave. For the sums over the Fermi surface, the phonons and their coupling were interpolated onto a much denser mesh.", "The resistivity that is given without an axis is the inverse of the conductivity's mean over directions, the mean free path is a mean too, and the plasma energy a root mean square.", "In our tests on 20 superconductors, λ in r²SCAN was typically 1.5 times the value inferred from experiment."], "caution": "Some of these results are doubtful; see the notes after them.", "values": {"resistivity_300K_microohm_cm": 25, "resistivity_by_axis_300K_microohm_cm": {"a": 25, "c": 24}, "resistivity_rise_300K_percent_per_K": 0.38, "resistivity_77K_microohm_cm": 2.8, "resistivity_of_8nm_wire_along_best_of_three_axes_300K_microohm_cm": 34, "current_weighted_mean_free_path_300K_nm": 5.8, "drude_lifetime_300K_fs": 8.6, "electronic_thermal_conductivity_by_wiedemann_franz_300K_W_per_m_K": 30, "plasma_energy_eV": 4.8, "plasma_energy_by_axis_eV": {"a": 4.6, "c": 5.2}, "root_mean_square_fermi_speed_1e6_m_per_s": 0.62, "states_of_both_spins_at_fermi_level_per_eV_per_atom": 0.43, "electron_phonon_coupling_lambda": 0.4, "transport_electron_phonon_coupling": 0.52, "phonon_energy_below_which_half_of_the_transport_coupling_lies_meV": 21, "phonon_energy_below_which_half_of_the_resistivity_at_77K_lies_meV": 20}, "structure": {"cell": {"a": 8.351, "c": 5.269}, "sites": [["Sc", "2a", 0, 0, 0], ["Sc", "8h", 0.2007, 0.4003, 0], ["Ge", "2b", 0, 0, 0.5], ["S", "8h", 0.0998, 0.6986, 0]], "relaxed_in": "r²SCAN", "starting_structure": "a calculated one from the Alexandria database"}, "ground_state": {"method": "r²SCAN", "program": "dft", "energy_above_hull_meV_per_atom": 5, "magnetic_order": "none"}, "notes_on_the_results": {"notes": ["In μΩ cm, the resistivity is 1207 times the transport coupling, λ_tr, over the square of the plasma energy in eV, times 0.93 for how fully 300 K excites the phonons, and times 0.98 for the rest: the current favours the states that scatter least, and the bands change within kT of the Fermi level. The rise with temperature and the value at 77 K are by Ziman's formula, which at 77 K lay 10 to 80% above the full Boltzmann equation in our tests.", "The wire is a square one along c, the best of three directions at right angles, whose walls scatter every electron diffusely. Wires in other directions may differ: in our two tests on cubic metals, they gave up to 7% more in NiAl, and about twice as much in ReO₃.", "The mean free path isn't scaled to the converged plasma energy, and its convergence with the mesh for the Fermi surface wasn't checked. With an eighth of the points on the mesh for the Fermi surface, the resistivity comes out 1% lower, and changes by up to 7% along single directions, and the wire's differs by 8%. That is usually mostly the coarser mesh's own error, and no error bar. The full mesh's density of states is within 3% of the converged one. The phonons' own mesh wasn't refined. The phonons were calculated directly at none of the wavevectors that would double the primitive cell, so an instability there could be missed."]}, "run_times": {"this_property": ["r²SCAN single point, 2 runs (10 atoms): 6 s (45 k-points) and 8 s (500 k-points) on 4 vCPUs.", "r²SCAN relaxation (10 atoms, 256 k-points, 2 steps): 7 s on 4 vCPUs (AMD EPYC 9R45).", "r²SCAN DFPT electron–phonon coupling with its ground state, Boltzmann resistivity and Eliashberg equations (10 atoms, 6×6×6 k-mesh, 3×3×3 q-mesh, 16×16×16 fine k- and q-mesh): 3.6 h on 60 vCPUs (AMD EPYC).", "Together these used 218 vCPU-hours."]}}